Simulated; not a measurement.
{"material": "amorphous Si₇₆Al₁₆B₈ oxide", "family": "silicate glasses and oxynitrides", "design": {"base": "Si", "second": "Al", "second_percent": 16, "third": "B", "third_percent": 8, "fourth": null, "fourth_percent": 0, "nitrogen": 0}, "nominal_atomic_percent": {"Al": 5.56, "B": 2.78, "O": 65.28, "Si": 26.39}, "method": "One cell of this glass, which learned potentials quenched from the melt and DFT then relaxed. One cell's values scatter about the glass's. Springs kept the hot anions from pairing. So fast a quench leaves more disorder than a real glass has, and the composition may really crystallise or unmix. VASP then calculated the cells in r²SCAN+rVV10 at one k-point, without spin. A cell counts as relaxed if no force is over 0.15 eV/Å. A learned potential proposes how the ions follow a strain or a field, and directions in which it slides are pinned. That can leave one cell's modulus a fifth too high. The moduli are Voigt's averages, an upper bound. Neighbours are counted within 1.32 times the cation's usual distance to its three nearest anions, and their means are over the cations. The mean bond length averages each kind of bond's median. The formation energy is from the elements' crystals and molecules, whose runs had their own cutoff and k-meshes, with no correction. The electrons' responses are plain r²SCAN's. The spectrum is of independent electrons on a finer mesh, with the empty bands raised by HSE06's shift. Tauc's line is fitted where α is 30,000 to 200,000 per cm, and no gap is given where it ends well below the cells' lowest transitions. The index is at 633 nm, from ε∞ in a finite field, with that spectrum's dispersion.", "check_against_measurements": {"summary": "Against measurements on dense films and bulk glasses of oxides and oxynitrides, this method's mean error, and its root-mean-square error in a change, were: density 1% low and 5% (45 cases); Young's modulus 18% low and 21% (29 cases); index 1% high and 3% (34 cases); dielectric constant κ 3% low and 37% (76 cases); Tauc gap 13% low and 23% (31 cases, and 1 with no value). Over amorphous materials of all sorts, they were 1% high and 2% for 50 bond lengths, and 1% high and 13% for 53 coordination numbers. No formation energy or thermal conductivity was compared.", "properties": {"density": {"bar": "met", "least_change_taken_as_resolved": "12%"}, "Young's modulus": {"bar": "missed, with an error in a change of 21% (23% among films), against a bar of 11% and 64% for predicting no change", "least_change_taken_as_resolved": "26%"}, "refractive index": {"bar": "missed, with an error in a change of 4.1% among films, against a bar of 3.5% and 19% for predicting no change", "least_change_taken_as_resolved": "7%"}, "dielectric constant κ": {"bar": "missed, with an error in a change of 37% (45% among films), against a bar of 15% and 90% for predicting no change", "least_change_taken_as_resolved": "57%"}, "Tauc gap": {"bar": "missed, with an error in a change of 23%, against a bar of 9% and 39% for predicting no change", "least_change_taken_as_resolved": "26%"}, "mean bond length": {"bar": "missed, with an error in a change of 2.7% among films, against a bar of 2% and 22% for predicting no change", "least_change_taken_as_resolved": "4%"}, "mean coordination number": {"bar": "missed, with an error in a change of 13% (15% among films), against a bar of 10% and 69% for predicting no change", "least_change_taken_as_resolved": "17%"}}}, "atoms_in_the_cell": {"Al": 5, "B": 3, "O": 64, "Si": 26}, "density_g_per_cm3": 2.351, "youngs_modulus_gpa": 68.463, "mean_coordination": 3.912, "mean_bond_length_angstrom": 1.619, "formation_energy_ev_per_atom": -2.953, "static_dielectric_constant": 4.323, "refractive_index": 1.501, "tauc_gap_ev": 7.018, "bulk_modulus_gpa": 38.015, "shear_modulus_gpa": 28.53, "electronic_dielectric_constant": 2.229, "hse06_gap_between_levels_at_gamma_ev": 6.173, "failures": [], "structure_from_the_learned_potential": {"cubic_cell_side_angstrom": 11.12, "positions_angstrom": {"Al": [[4.432, 2.113, 2.544], [2.231, 2.576, 7.578], [1.219, 0.67, 2.866], [6.61, 6.703, 10.739], [11.071, 1.405, 5.702]], "B": [[5.311, 4.837, 2.511], [5.548, 2.372, 11.018], [3.476, 2.899, 9.621]], "O": [[5.507, 4.411, 7.436], [8.813, 10.124, 3.815], [5.655, 0.721, 6.495], [5.094, 6.095, 3.052], [10.484, 4.478, 7.381], [8.725, 9.611, 10.472], [4.47, 3.838, 2.78], [0.815, 4.843, 5.264], [2.47, 3.826, 9.137], [4.561, 6.863, 7.619], [2.22, 10.406, 8.503], [2.491, 6.42, 3.819], [8.556, 3.572, 0.69], [5.547, 7.595, 0.598], [9.375, 5.436, 5.221], [4.308, 9.663, 1.674], [9.003, 8.674, 7.607], [10.826, 10.565, 0.153], [6.2, 9.974, 10.998], [0.315, 9.334, 7.003], [6.949, 10.498, 8.522], [7.598, 1.142, 4.815], [8.631, 3.772, 9.177], [9.322, 1.537, 10.377], [0.286, 1.891, 1.947], [1.805, 3.514, 0.393], [7.244, 7.985, 9.439], [9.458, 8.82, 1.727], [3.178, 1.658, 8.975], [9.336, 6.334, 8.817], [2.972, 11.016, 10.976], [8.819, 5.115, 2.718], [11.046, 4.507, 9.857], [6.865, 9.129, 2.336], [5.93, 5.67, 9.581], [0.865, 1.18, 9.89], [0.852, 1.761, 7.128], [10.989, 6.46, 3.428], [5.28, 1.786, 1.046], [3.484, 2.973, 6.535], [5.083, 1.113, 3.823], [9.625, 11.043, 6.179], [6.389, 4.647, 1.674], [10.916, 7.949, 10.904], [4.159, 5.141, 5.331], [10.157, 10.86, 8.702], [10.153, 2.833, 5.336], [1.477, 7.938, 8.947], [8.524, 7.516, 3.767], [5.866, 3.077, 5.314], [6.744, 2.327, 10.342], [4.503, 7.686, 5.049], [0.725, 0.558, 4.473], [2.641, 1.948, 2.474], [1.809, 10.338, 2.155], [5.052, 9.345, 7.129], [4.509, 3.131, 10.371], [7.299, 9.919, 5.957], [1.276, 4.329, 2.743], [2.681, 8.471, 6.702], [2.342, 8.511, 0.294], [1.792, 6.065, 10.694], [7.156, 6.568, 7.344], [8.055, 6.179, 0.398]], "Si": [[10.015, 9.944, 7.407], [9.836, 4.777, 8.805], [2.827, 9.872, 1.046], [1.686, 9.043, 7.799], [1.453, 2.98, 1.897], [6.005, 1.494, 5.063], [10.451, 4.335, 5.771], [4.233, 8.064, 6.595], [8.259, 7.361, 8.209], [10.515, 0.52, 10.087], [8.314, 10.865, 5.127], [4.729, 3.881, 6.127], [4.051, 6.329, 4.263], [6.21, 10.432, 7.049], [8.291, 2.789, 10.436], [8.358, 8.87, 2.899], [1.45, 4.54, 10.337], [1.149, 5.522, 3.817], [2.268, 0.406, 9.647], [7.964, 4.911, 1.382], [9.418, 6.164, 3.772], [5.716, 9.065, 1.179], [9.991, 9.181, 0.279], [5.787, 5.873, 8.014], [7.249, 9.625, 9.852], [1.349, 7.623, 10.525]]}}, "structure_relaxed_by_dft": {"cubic_cell_side_angstrom": 11.071, "positions_angstrom": {"Al": [[4.401, 2.09, 2.528], [2.206, 2.554, 7.524], [1.2, 0.661, 2.856], [6.58, 6.672, 10.71], [10.988, 1.38, 5.699]], "B": [[5.266, 4.832, 2.446], [5.524, 2.342, 10.969], [3.475, 2.88, 9.554]], "O": [[5.416, 4.37, 7.427], [8.814, 10.109, 3.8], [5.638, 0.747, 6.485], [5.06, 6.085, 3.006], [10.496, 4.455, 7.37], [8.708, 9.512, 10.424], [4.451, 3.816, 2.739], [0.818, 4.819, 5.225], [2.464, 3.804, 9.064], [4.507, 6.83, 7.601], [2.199, 10.343, 8.476], [2.47, 6.423, 3.782], [8.526, 3.561, 0.692], [5.534, 7.585, 0.611], [9.33, 5.426, 5.244], [4.298, 9.648, 1.703], [8.934, 8.638, 7.548], [10.806, 10.486, 0.157], [6.19, 9.959, 10.966], [0.3, 9.272, 6.951], [6.949, 10.476, 8.494], [7.567, 1.167, 4.784], [8.606, 3.746, 9.131], [9.279, 1.506, 10.345], [0.267, 1.873, 1.923], [1.822, 3.47, 0.372], [7.177, 7.948, 9.383], [9.433, 8.749, 1.739], [3.176, 1.641, 8.906], [9.285, 6.311, 8.764], [2.986, 10.989, 10.936], [8.697, 5.103, 2.752], [11.004, 4.513, 9.846], [6.846, 9.117, 2.355], [5.895, 5.635, 9.56], [0.876, 1.188, 9.862], [0.825, 1.721, 7.12], [10.908, 6.424, 3.398], [5.247, 1.744, 1.041], [3.433, 2.938, 6.446], [5.046, 1.111, 3.818], [9.576, 11.023, 6.172], [6.324, 4.67, 1.57], [10.906, 7.866, 10.883], [4.129, 5.136, 5.292], [10.132, 10.792, 8.676], [10.086, 2.817, 5.332], [1.473, 7.872, 8.889], [8.473, 7.508, 3.806], [5.847, 3.095, 5.282], [6.722, 2.294, 10.295], [4.516, 7.67, 5.023], [0.681, 0.549, 4.454], [2.615, 1.925, 2.478], [1.783, 10.279, 2.147], [5.052, 9.301, 7.134], [4.494, 3.107, 10.318], [7.261, 9.894, 5.914], [1.272, 4.322, 2.699], [2.674, 8.451, 6.643], [2.379, 8.484, 0.268], [1.855, 6.026, 10.653], [7.092, 6.514, 7.3], [8.054, 6.175, 0.386]], "Si": [[9.964, 9.895, 7.374], [9.806, 4.762, 8.774], [2.827, 9.841, 1.048], [1.671, 8.989, 7.75], [1.441, 2.958, 1.875], [5.978, 1.509, 5.046], [10.414, 4.315, 5.761], [4.224, 8.039, 6.569], [8.194, 7.323, 8.156], [10.485, 0.506, 10.059], [8.284, 10.845, 5.101], [4.68, 3.867, 6.083], [4.032, 6.328, 4.229], [6.192, 10.405, 7.031], [8.262, 2.766, 10.392], [8.338, 8.845, 2.909], [1.468, 4.514, 10.286], [1.136, 5.509, 3.779], [2.271, 0.403, 9.603], [7.922, 4.904, 1.366], [9.345, 6.143, 3.789], [5.703, 9.053, 1.197], [9.972, 9.099, 0.29], [5.729, 5.83, 7.995], [7.228, 9.582, 9.817], [1.385, 7.574, 10.475]]}}, "run_times": ["melt and quench on the learned potential PET-MAD-S 1.6 (with VASP's single points, to correct its pressure), 6 runs (98 atoms): 6,218 to 6,600 s each on 4 vCPUs (AMD EPYC).", "r²SCAN+rVV10 relaxation in VASP, 6 runs (98 atoms): 244 to 621 s each on 16 vCPUs (AMD EPYC, Intel Xeon).", "r²SCAN response to a field in VASP, 4 runs (98 atoms): 1,003 to 1,718 s each on 16 vCPUs (AMD EPYC).", "r²SCAN response to a field in VASP (again, by damped steps, as the Born charges had missed their sum rule), 4 runs (98 atoms): 1,315 to 2,309 s each on 16 vCPUs (AMD EPYC).", "r²SCAN+rVV10 force constants in VASP, 4 runs (98 atoms): 610 to 1,010 s each on 16 vCPUs (AMD EPYC).", "r²SCAN+rVV10 elastic constants in VASP, 6 runs (98 atoms): 589 to 1,717 s each on 16 vCPUs (AMD EPYC, Intel Xeon).", "HSE06 levels in VASP, 4 runs (98 atoms): 133 to 169 s each on 16 vCPUs (AMD EPYC, Intel Xeon).", "r²SCAN optical spectrum in VASP, 4 runs (98 atoms): 427 to 1,000 s each on 16 vCPUs (AMD EPYC)."]}